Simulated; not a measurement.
{"formula": "Ba4MnSn3O12", "space_group": "Im-3m", "property": "electronic permittivity and Born charges", "method": {"name": "HSE06 perturbation theory, with the ions held, on the structure from r²SCAN+U (U = 1.7 eV on Mn), in its magnetic order", "program": "dft", "known_error": "In our tests of HSE06 on 15 magnetic insulators, beside four in which it gave no value or didn't finish, the electronic permittivity was typically 6% from the measured one, and no crystal's mean error was much over 10%, except in two compounds of Eu, whose values were 20 and 51% too high."}, "notes": ["The indices and the reflectance, at normal incidence, hold well below the gap and above the vibrations, and the polarisability is by Clausius and Mossotti's relation.", "Tensors have x along a and y in the plane of a and b, and a Born tensor is that of the atom at its site's listed position, with a row for each direction of the field. An element's sites are numbered in the structure's order.", "The structure's stability wasn't tested in HSE06.", "The values leave out spin–orbit coupling.", "The remaining notes are on the crystal's structure and ground state.", "In our tests on oxides, the gap in r²SCAN with a U missed measured ones by 0.5 eV on average, and was about as often too wide as too narrow.", "r²SCAN+U can choose the wrong magnetic order, or give one to a crystal that really has none."], "caution": "The crystal's structure or ground state is in some doubt; see the notes after the results.", "values": {"electronic_permittivity": 4.8, "refractive_index": 2.19, "principal_refractive_indices": [2.192, 2.192, 2.192], "birefringence": 0.0, "reflectance_below_the_gap": 0.139, "electronic_polarisability_Å3_per_formula_unit": 36.2, "electronic_permittivity_tensor": [[4.8, 0, 0], [0, 4.8, 0], [0, 0, 4.8]], "born_charges_e": [{"site": "Ba", "mean": 2.76, "tensor": [[2.76, 0.24, 0.24], [0.24, 2.76, 0.24], [0.24, 0.24, 2.76]]}, {"site": "Mn", "mean": 4.77}, {"site": "Sn", "mean": 4.99, "tensor": [[5.98, 0, 0], [0, 4.5, 0], [0, 0, 4.5]]}, {"site": "O1", "mean": -2.51, "tensor": [[-3.3, 0, 0], [0, -2.11, 0], [0, 0, -2.11]]}, {"site": "O2", "mean": -2.62, "tensor": [[-4.51, 0, 0], [0, -1.68, 0], [0, 0, -1.68]]}]}, "structure": {"cell": {"a": 8.154}, "sites": [["Ba", "8c", 0.25, 0.25, 0.25], ["Mn", "2a", 0, 0, 0], ["Sn", "6b", 0, 0.5, 0.5], ["O", "12d", 0.25, 0, 0.5], ["O", "12e", 0.2413, 0, 0]], "relaxed_in": "r²SCAN+U (U = 1.7 eV on Mn)", "starting_structure": "a calculated one from the Alexandria database"}, "ground_state": {"method": "r²SCAN+U", "program": "dft", "energy_above_hull_meV_per_atom": 41, "magnetic_order": "ferromagnetic", "kind_of_order_is_decided_in_this_method": false}, "notes_on_the_results": {"notes": ["The remaining notes are on the crystal's structure and ground state.", "The magnetic order is undecided, since the lowest states are too close to rank with confidence. The spins lie 7.1 Å or more apart and hardly couple, so they would be paramagnetic at all but the lowest temperatures.", "The gap depends on the order: in r²SCAN+U and on the same k-points, another state, with opposed spins and no net moment, has a gap that is 0.14 eV wider."]}, "run_times": {"this_property": ["HSE06 single point (20 atoms, 3×3×3 k-mesh, spin-polarised): 24 s on 16 vCPUs (AMD EPYC).", "HSE06 DFPT permittivity and Born charges with their ground state (20 atoms, 3×3×3 k-mesh, further k-points of its own for the field's response, spin-polarised): 2.4 min on 32 vCPUs (AMD EPYC).", "Together these used 83 vCPU-minutes."]}}